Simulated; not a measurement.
{"material": "amorphous SiO₂/largely crystalline HfO₂ with an oxide layer of 50% La and 50% Zr, at 3.6×10¹⁴ cations/cm²", "family": "thinner and thicker dipole layers between amorphous silica and largely crystalline hafnia", "design": {"dopant": "La", "codopant": "Zr", "share": 50, "cations": 4}, "added_cations_1e14_per_cm2": {"La": 1.81, "Zr": 1.81}, "method": "Learned potentials made this structure. NEP89 quenched the two films, and PET-MAD relaxed them, and then, with every mass set to 25 u, melted the middle of the stack at 5000 K, held it at 3200 K for 4.5 ps, cooled it to 1400 K in 9 ps and then to 100 K, and relaxed it. r²SCAN at 500 eV (PAW, Γ point, dipole correction) then relaxed it for up to 12 steps, towards 0.12 eV/Å. Atoms tagged 0 stayed where the potentials put them, and those tagged 2 moved as one body. The undoped stacks' and crystalline oxides' values were calculated beforehand in the DFT code, with the same PAW files. A threshold shift is the vacuum step of a blank, which is the same stack with a layer of HfO₂, less this stack's. The blank's layer has as many cations as this one. What HSE06 adds to the blank is taken from a blank with eight. No cell was tested for whether bonds still join the silica to the hafnia.", "check_against_measurements": "At this dose the method failed its check. With La, Al and Y, mean shifts from the blank were 0.165 V off, where predicting no shift gives 0.166, though the three came out in the measured order. From the stack with no layer, which wasn't the check's zero, they were 0.05 V off. The measured values were interpolated or scaled from other doses, and the other elements and quantities are unchecked at this one. Measured with La alone, in other stacks: −55 mV for each 10¹⁴/cm² (Suarez-Segovia et al., IEEE Electron Device Letters), and −0.35 V from a cap of unknown dose (Sato et al., VLSI Symposium 2008). No measured shift was compared for Zr.", "limits": "There is no silicon channel, gate metal or fixed charge, and the layer was put at the interface by hand. The potentials have no explicit long-range electrostatics. PET-MAD's energies favour large dipoles more than r²SCAN's do, so it probably exaggerates differences between layers. The slab's free faces can set its gap. The melt's height is fixed by an assumed volume for each oxide, which the added thickness mostly repeats.", "note": "This is one small glass. Its step scatters from glass to glass by 0.6 to 1.2 V, depending on the layer, so only the mean of many is a prediction. A state's shares are as the DFT code divides it among the atoms, and another division would give other shares.", "zero_of_the_shifts": "The blank only adds HfO₂ to HfO₂, which should shift nothing, yet its vacuum step lies 0.21 ± 0.05 V from that of the stack with no layer, for an unknown cause. So the zero of these shifts is unsure by about that much, and those from the blank were mostly more negative than the measured ones.", "threshold_shift_of_all_cells_V": {"mean": -0.257, "standard_error": 0.071, "cells": 127, "mean_from_the_stack_with_no_layer": -0.046}, "r2SCAN": {"vacuum_step_hafnia_less_silica_eV": -1.013, "slab_gap_eV": 3.854, "highest_filled_state_shares": {"Si": 0.0, "O": 0.95, "Hf": 0.05, "Zr": 0.0, "La": 0.0}, "lowest_empty_state_shares": {"Si": 0.0, "O": 0.37, "Hf": 0.55, "Zr": 0.01, "La": 0.07}, "threshold_shift_V": -0.643, "largest_force_left_eV_per_angstrom": 0.09, "dopants": {"La": {"effective_coordination_number": 5.08, "oxygen_bond_angstrom": 2.395, "share_of_its_oxygens_on_Si": 0.33, "share_of_its_oxygens_on_Hf": 0.92}, "Zr": {"effective_coordination_number": 4.65, "oxygen_bond_angstrom": 2.049, "share_of_its_oxygens_on_Si": 0.45, "share_of_its_oxygens_on_Hf": 0.64}}, "Si_O_Si_bridges": 43, "oxygens_on_one_Si": 10, "O_O_bonds": 0}, "structure_from_the_learned_potentials": {"cell_angstrom": [10.5, 10.5, 28.0], "elements": "Si O O Si O O Si O O O O O O O O O O O Si Si O Si O O O O Si Si O O Si O O Si Si O Si O Si Si O O O O Si Si O O O O O O O Si Si O O O Si Si Si O O Si O O O Si O O O Si O O O O Hf O O O O Hf O O O O Hf O O O O O O Hf O Hf O O Hf O O O O Hf Hf Hf Hf Hf O Hf Hf Hf Hf O Hf Hf Hf O Hf O O O O Hf O Hf O O O O O O O O O O Hf O O Hf O Hf O O O Zr O La Zr O O O La O O", "tags": "00100110100011011001000010011011101100100111100001101101110010010111010111121121111211222212122221221222112121112122112211122111221212221122211211111111111", "positions_angstrom": [[9.808, 4.388, 6.081], [6.827, 3.411, 7.875], [1.276, 5.524, 13.711], [0.954, 9.727, 6.529], [6.502, 7.398, 5.533], [4.894, 6.759, 9.945], [3.018, 4.503, 9.254], [2.878, 5.903, 8.437], [8.64, 7.416, 9.891], [0.759, 0.532, 5.543], [5.803, 4.938, 6.085], [9.678, 7.114, 7.537], [4.264, 4.985, 16.523], [5.44, 2.479, 12.322], [9.866, 4.404, 7.696], [2.957, 8.312, 9.277], [9.664, 1.42, 11.831], [4.779, 7.23, 7.37], [6.358, 0.833, 6.517], [8.717, 0.202, 11.276], [8.28, 4.0, 5.687], [10.03, 7.358, 5.973], [0.396, 3.266, 5.589], [7.738, 0.859, 7.415], [6.218, 4.389, 10.362], [0.888, 8.255, 5.847], [6.811, 3.658, 6.279], [9.964, 6.869, 10.686], [2.13, 9.914, 11.21], [4.859, 0.7, 7.233], [0.053, 4.228, 9.116], [0.646, 7.953, 10.729], [3.771, 4.587, 13.717], [3.263, 0.778, 7.667], [5.843, 3.394, 9.163], [3.293, 4.901, 10.912], [3.914, 7.117, 8.713], [10.159, 9.804, 7.551], [5.783, 1.303, 11.25], [6.037, 6.415, 6.728], [4.265, 3.652, 8.694], [0.191, 3.823, 12.346], [5.892, 1.883, 9.743], [1.611, 3.724, 9.154], [4.2, 6.31, 11.34], [0.844, 1.93, 6.394], [7.196, 6.24, 7.887], [6.655, 10.052, 5.536], [10.175, 5.834, 5.407], [2.558, 1.974, 11.665], [0.097, 5.636, 9.877], [2.39, 1.992, 6.957], [8.903, 9.487, 12.307], [3.068, 0.672, 10.847], [7.415, 8.677, 5.93], [4.565, 0.25, 11.308], [9.637, 3.221, 9.974], [3.089, 0.952, 9.259], [9.21, 0.554, 8.062], [8.287, 7.394, 8.305], [8.086, 4.52, 15.434], [6.299, 2.237, 5.672], [8.869, 8.301, 5.286], [2.195, 8.384, 10.731], [10.222, 1.77, 7.593], [8.191, 3.642, 12.176], [7.169, 0.605, 11.583], [10.266, 5.224, 13.221], [7.6, 8.695, 7.572], [8.992, 0.207, 9.656], [2.43, 9.941, 7.197], [9.486, 2.972, 11.553], [3.144, 2.788, 18.437], [6.32, 5.292, 19.007], [2.595, 0.166, 19.034], [6.316, 9.033, 22.703], [6.325, 4.211, 12.372], [7.782, 5.79, 16.453], [2.818, 9.036, 22.705], [9.821, 5.627, 19.074], [4.598, 10.433, 16.957], [6.522, 9.423, 17.019], [5.696, 2.712, 18.15], [4.562, 6.63, 20.701], [10.229, 0.444, 14.43], [8.218, 3.151, 16.173], [4.561, 2.633, 22.277], [9.814, 6.594, 22.662], [1.064, 9.355, 20.892], [2.814, 3.781, 22.714], [9.618, 6.289, 12.177], [6.312, 1.34, 22.648], [9.611, 7.915, 14.652], [2.815, 10.47, 21.171], [1.057, 1.385, 20.692], [6.316, 10.471, 21.175], [4.56, 1.38, 20.691], [3.023, 10.262, 14.783], [9.816, 10.474, 21.178], [9.816, 9.038, 22.71], [10.004, 0.124, 19.053], [4.565, 9.353, 20.886], [8.065, 1.384, 20.696], [4.566, 7.887, 22.281], [1.246, 2.12, 18.787], [0.568, 7.407, 15.783], [1.062, 2.632, 22.282], [2.672, 5.094, 15.37], [6.309, 3.781, 22.705], [1.172, 6.371, 18.591], [4.538, 1.133, 18.55], [1.455, 0.9, 15.117], [8.067, 7.887, 22.282], [10.119, 3.011, 18.557], [6.313, 5.221, 21.181], [2.813, 5.222, 21.187], [4.567, 4.372, 18.374], [9.402, 4.966, 14.534], [1.065, 7.889, 22.287], [9.812, 1.342, 22.652], [6.884, 8.761, 14.94], [2.338, 8.066, 18.056], [5.034, 7.934, 16.576], [9.814, 5.224, 21.188], [8.068, 6.633, 20.7], [3.341, 8.923, 16.256], [1.143, 1.038, 17.092], [1.122, 5.572, 16.668], [8.065, 4.107, 20.895], [8.069, 9.356, 20.889], [2.806, 5.294, 19.073], [2.815, 6.594, 22.658], [10.333, 7.788, 17.66], [2.81, 1.339, 22.643], [1.064, 4.108, 20.9], [6.318, 6.591, 22.652], [7.987, 6.315, 18.448], [1.179, 9.292, 16.102], [4.56, 4.104, 20.89], [8.063, 2.635, 22.282], [9.812, 3.784, 22.714], [0.911, 9.618, 18.12], [1.946, 2.89, 14.614], [1.06, 6.635, 20.704], [6.852, 4.659, 14.332], [8.703, 9.624, 14.379], [6.293, 0.114, 18.911], [5.835, 6.749, 14.859], [2.37, 3.6, 12.761], [3.072, 7.417, 11.735], [5.378, 6.112, 12.411], [8.062, 0.024, 16.369], [8.209, 1.836, 18.058], [7.426, 8.098, 18.126], [2.696, 7.158, 15.262]]}, "structure_after_r2SCAN": {"cell_angstrom": [10.5, 10.5, 28.0], "elements": "Si O O Si O O Si O O O O O O O O O O O Si Si O Si O O O O Si Si O O Si O O Si Si O Si O Si Si O O O O Si Si O O O O O O O Si Si O O O Si Si Si O O Si O O O Si O O O Si O O O O Hf O O O O Hf O O O O Hf O O O O O O Hf O Hf O O Hf O O O O Hf Hf Hf Hf Hf O Hf Hf Hf Hf O Hf Hf Hf O Hf O O O O Hf O Hf O O O O O O O O O O Hf O O Hf O Hf O O O Zr O La Zr O O O La O O", "tags": "00100110100011011001000010011011101100100111100001101101110010010111010111121121111211222212122221221222112121112122112211122111221212221122211211111111111", "positions_angstrom": [[9.808, 4.388, 6.081], [6.827, 3.411, 7.875], [1.503, 5.55, 13.607], [0.954, 9.727, 6.529], [6.502, 7.398, 5.533], [4.919, 6.759, 9.913], [3.024, 4.507, 9.247], [2.878, 5.903, 8.437], [8.65, 7.425, 9.888], [0.759, 0.532, 5.543], [5.803, 4.938, 6.085], [9.678, 7.114, 7.537], [4.732, 4.964, 16.323], [5.541, 2.359, 12.329], [9.866, 4.404, 7.696], [2.99, 8.335, 9.259], [9.624, 1.475, 11.857], [4.779, 7.23, 7.37], [6.358, 0.833, 6.517], [8.783, 0.208, 11.256], [8.28, 4.0, 5.687], [10.03, 7.358, 5.973], [0.396, 3.266, 5.589], [7.738, 0.859, 7.415], [6.171, 4.353, 10.394], [0.888, 8.255, 5.847], [6.811, 3.658, 6.279], [10.003, 6.895, 10.646], [2.165, 9.9, 11.224], [4.859, 0.7, 7.233], [0.062, 4.231, 9.112], [0.68, 7.978, 10.639], [4.066, 4.482, 13.464], [3.263, 0.778, 7.667], [5.842, 3.374, 9.172], [3.33, 4.914, 10.887], [3.914, 7.117, 8.713], [10.159, 9.804, 7.551], [5.848, 1.221, 11.224], [6.037, 6.415, 6.728], [4.265, 3.652, 8.694], [0.27, 3.851, 12.284], [5.922, 1.855, 9.731], [1.62, 3.724, 9.154], [4.256, 6.324, 11.322], [0.844, 1.93, 6.394], [7.196, 6.24, 7.887], [6.655, 10.052, 5.536], [10.175, 5.834, 5.407], [2.637, 1.932, 11.648], [0.117, 5.654, 9.84], [2.39, 1.992, 6.957], [9.116, 9.488, 12.234], [3.127, 0.624, 10.828], [7.415, 8.677, 5.93], [4.62, 0.17, 11.241], [9.65, 3.23, 9.971], [3.097, 0.942, 9.252], [9.21, 0.554, 8.062], [8.287, 7.394, 8.305], [8.297, 4.534, 15.316], [6.299, 2.237, 5.672], [8.869, 8.301, 5.286], [2.227, 8.384, 10.709], [10.222, 1.77, 7.593], [8.177, 3.69, 12.14], [7.206, 0.454, 11.524], [10.467, 5.276, 13.153], [7.6, 8.695, 7.572], [9.045, 0.232, 9.645], [2.43, 9.941, 7.197], [9.486, 3.029, 11.559], [3.615, 2.805, 18.233], [6.797, 5.335, 18.819], [3.086, 0.176, 18.826], [6.809, 9.077, 22.492], [6.266, 4.171, 12.407], [8.094, 5.816, 16.326], [3.311, 9.08, 22.494], [10.301, 5.664, 18.858], [5.09, 10.461, 16.765], [7.016, 9.469, 16.88], [6.167, 2.742, 17.978], [5.055, 6.674, 20.49], [10.769, 0.42, 14.178], [8.435, 3.137, 15.997], [5.054, 2.677, 22.066], [10.307, 6.638, 22.451], [1.557, 9.399, 20.681], [3.307, 3.825, 22.504], [9.743, 6.33, 12.154], [6.805, 1.384, 22.437], [10.068, 7.928, 14.506], [3.308, 10.514, 20.961], [1.55, 1.429, 20.481], [6.809, 10.515, 20.964], [5.053, 1.424, 20.48], [3.564, 10.23, 14.583], [10.309, 10.519, 20.967], [10.309, 9.082, 22.499], [10.537, 0.214, 18.836], [5.058, 9.397, 20.675], [8.558, 1.428, 20.485], [5.059, 7.931, 22.071], [1.718, 2.116, 18.557], [1.08, 7.413, 15.547], [1.555, 2.677, 22.071], [3.154, 5.084, 15.21], [6.802, 3.825, 22.494], [1.655, 6.395, 18.385], [5.008, 1.168, 18.352], [1.979, 0.854, 14.898], [8.56, 7.931, 22.072], [10.632, 3.047, 18.262], [6.806, 5.265, 20.97], [3.306, 5.266, 20.976], [5.055, 4.4, 18.19], [9.623, 4.966, 14.449], [1.558, 7.933, 22.076], [10.305, 1.386, 22.442], [7.33, 8.883, 14.804], [2.824, 8.086, 17.837], [5.545, 7.955, 16.463], [10.307, 5.268, 20.977], [8.561, 6.677, 20.489], [3.854, 8.931, 16.104], [1.67, 1.015, 16.861], [1.622, 5.596, 16.471], [8.558, 4.151, 20.684], [8.562, 9.4, 20.679], [3.29, 5.324, 18.865], [3.308, 6.638, 22.447], [10.839, 7.812, 17.433], [3.303, 1.383, 22.432], [1.557, 4.152, 20.689], [6.811, 6.635, 22.442], [8.461, 6.371, 18.274], [1.689, 9.29, 15.864], [5.053, 4.148, 20.679], [8.556, 2.679, 22.071], [10.305, 3.828, 22.503], [1.386, 9.64, 17.891], [2.286, 2.904, 14.52], [1.553, 6.68, 20.493], [7.022, 4.702, 14.269], [9.187, 9.68, 14.296], [6.779, 0.157, 18.717], [6.282, 6.918, 14.632], [2.476, 3.592, 12.656], [3.099, 7.408, 11.702], [5.478, 6.18, 12.347], [8.598, 0.047, 16.238], [8.671, 1.887, 17.898], [7.959, 8.171, 17.975], [3.245, 7.133, 15.046]]}, "run_times": ["melt and quench of 2 cells with the learned potential PET-MAD, 64 runs (155 atoms): 3,767 to 5,596 s each on 4 vCPUs (AMD EPYC, Intel Xeon).", "r²SCAN relaxation, 128 runs (155 atoms): 109 to 782 s each on 16 vCPUs (AMD EPYC, Intel Xeon).", "HSE06 single point, 3 runs (155 atoms): 532 to 714 s each on 16 vCPUs (AMD EPYC, Intel Xeon)."]}